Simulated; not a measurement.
{"property": "formation energy and charge levels of a defect in a 2D semiconductor or insulator", "host": "monolayer ZrSe₂ (1T)", "formula": "ZrSe2", "defect": "an adatom of Sn", "symbol": "Sn_ad", "series": ["Adatoms on monolayer ZrSe₂, with what is put in changing", "Monolayers with Sn as an adatom, with the host changing"], "method": "Plane-wave PAW DFT in our DFT code, on a free-standing monolayer that repeats only in its plane, with no symmetry and no vibrations. r²SCAN+rVV10 made 87 rough relaxations in a cell of 36 sites at one k-point, from different sites, remade bonds, random moves and net spins, and from the lowest neutral shapes among 120 relaxations in a learned potential. The search had no starts from the learned potential PET-MAD. In 3,051 other cases its starts gave a neutral form over 0.1 eV (4% of a typical gap) below the other first starts' in 1.0%, and such a form of another defect in 2.4%. That test covered only neutral states. r²SCAN+rVV10 relaxed the lowest few at each charge in the main cell of 108 sites at Γ, and HSE06, which has no dispersion here, relaxed the lowest few of those, and each charge's shape at the next. r²SCAN+rVV10 also tried HSE06's lowest. rev-vdW-DF2 relaxed only r²SCAN+rVV10's lowest, or failing that HSE06's. Each of these three functionals has its own lattice, which is held. Forces were brought under 0.025 eV/Å. The charges from −2 to +2 were tried. The screened hybrid is a single point on HSE06's structure. It is r²SCAN with a share of exact exchange that follows the sheet's calculated screening, from 7% at short range to 100% at long range. Spin–orbit coupling is only in the values that name it, which are single points with any moment along the normal. Each listed charge's lowest state in the main cell was tested by our DFT code's search for lower electronic states. A charged cell is corrected to a lone defect by our own form of the dielectric-slab correction (after Komsa and others, Phys. Rev. X 4, 031044), with r²SCAN+rVV10's static polarisabilities and the far atoms' potentials.", "lab_check_and_known_error": "This kind missed its lab check for levels, sites and ionisation energies, and passed it for the type of doping. The levels were measured by tunnelling in Mo and W dichalcogenides on substrates, while these sheets are free, and are themselves uncertain by 0.1 to 0.35 eV. With spin–orbit shifts added, HSE06's one-electron levels missed 21 measured depths by 0.30 eV on average (14% of the gap, against a mark of 10%), mostly by being shallower, and ordered 87% of clearly different pairs rightly. Its charge transition levels missed 12 by 0.29 eV (15%), the screened hybrid's by 0.27 (14%), and both ordered only 55% rightly. HSE06 had the measured type of doping in 24 of 26 cases, and the site, shape or spin in 10 of 14, some of them measured on thicker crystals, and two hosts' ionisation energies missed by 3% on average. Before doubtful measurements were set aside those were 25 of 29, 10 of 15 and, for three hosts, 6%. No formation energy was checked against a measurement. In r²SCAN+rVV10, and mostly in Mo and W dichalcogenides, a cell about twice as large moved formation energies and levels by 0.02 eV on average (under 1% of the mean energy or gap), though a shallow carrier's can move by 0.2. In that functional VASP repeated 49 formation energies to 0.02 eV on average (0.7% of their mean size), and 99 levels to under 0.01 eV (0.3% of the gap). In 59 cases from across this kind, a search with three times the starts found an HSE06 state that was over 0.1 eV lower (4% of a typical gap) at 10 of 195 charges, by up to 0.85 eV, though at none in a Mo or W dichalcogenide.", "definitions": "A defect counts as named while its guests stay near their sites and no other atom leaves its own by most of a bond. Other defects of the same atoms, such as swaps, weren't searched in full. Charge transition levels are thermodynamic, between the lowest shapes and spins found at each charge, and include the weakly screened energy of charging a sheet in vacuum. Of the band gaps, only the screened hybrid's and G₀W₀'s have that energy too, so a level just beyond another method's edge (a negative depth) can be inside a free sheet's gap. The screened hybrid's depths can be a few tenths of an eV too large, as its gap is mostly wider than G₀W₀'s and lacks spin–orbit coupling. A substrate or a dielectric would narrow the gap, and make donors and acceptors shallower. A carrier spreads over the cell if its mean weight on the outer half of the atoms is over 60% of that on all. A charge that is only such a carrier isn't counted, and a method that doesn't hold a charge has no value for its levels. A defect that is positive at mid-gap acts as a donor, and one that is negative as an acceptor, while a neutral one may still be a deep trap. There two charges are given where a level lies within 0.1 eV, and a neutral defect's spread carrier counts as given up. The screening length is 2π times the in-plane polarisability. One-electron levels are Kohn–Sham eigenvalues above that method's valence band, aligned by the far atoms with no charge correction. They're among the ten bands on either side of the last filled one, less those that spread over the cell. Without spin or spin–orbit coupling each holds two electrons. HSE06's solid reservoirs have r²SCAN+rVV10's cells, which are scaled to its own minimum unless they hold layers, chains or molecules. In a limit that is rich in one of the host's elements, the monolayer sets the other's, and no further compound is considered. A method in which the monolayer is unstable against its elements has no such limits. Heights count from the bent sheet, and nearest atoms are in Å from the defect's middle, with z along the normal. Moments are Hirshfeld's. A small v is a vacancy.", "notes": ["Sn_ad(0) has another spin within 0.05 eV in HSE06, so its spin is undecided.", "At the charge -1, HSE06 didn't hold a further electron at the defect.", "At the charge -2, r²SCAN+rVV10 didn't hold a further electron at the defect."], "host_values": {"lattice_constants_Å": {"HSE06": [3.792], "r²SCAN+rVV10": [3.793], "rev-vdW-DF2": [3.777]}, "bonds_in_HSE06_Å": {"Zr–Se": [2.69]}, "band_gap_eV": {"HSE06": 1.21, "screened hybrid": 1.82, "r²SCAN+rVV10": 0.84, "rev-vdW-DF2": 0.46, "r²SCAN+rVV10 with spin–orbit coupling": 0.69, "G₀W₀ from r²SCAN, on HSE06's structure": 1.74}, "valence_band_from_the_vacuum_eV": {"HSE06": -6.18, "screened hybrid": -6.5, "r²SCAN+rVV10": -5.99, "rev-vdW-DF2": -5.76, "r²SCAN+rVV10 with spin–orbit coupling": -5.83}, "static_screening_length_in_r²SCAN+rVV10_Å": 169.1, "carriers_trapped_by_the_perfect_sheet": {"about": "In the same cells and methods, the sheet with no defect was searched for a pair of holes or of electrons that traps itself, from joined atoms and broken bonds, and in HSE06 for a single carrier, from a few distortions. A positive depth means that they are lower trapped than in the band, and a negative one that the state is metastable. No barrier to trapping was calculated, and none of this was checked against a measurement.", "states": [{"carriers": "two holes", "structure_in_HSE06": "Of the host's atoms, these have drawn together: Se–Se from 3.79 to 2.39 Å. Of the host's atoms, these have drawn apart: Se–Zr from 2.69 to 3.69 Å (×2). The sheet bends by 0.3 Å across the cell.", "transition": "(+2/0)", "above_the_valence_band_eV": {"HSE06": -0.48, "screened hybrid": -0.25, "r²SCAN+rVV10": -0.73}}]}, "formation_energy_eV_per_formula_unit": {"HSE06": -4.71, "r²SCAN+rVV10": -4.49, "rev-vdW-DF2": -3.9}}, "formation_energy_when_neutral_eV": {"caution": "Some of these results are doubtful; see the notes after them.", "from α-Sn": {"HSE06": 1.1, "r²SCAN+rVV10": 0.91, "rev-vdW-DF2": 0.46}, "notes_on_the_results": {"caution": ["A carrier spreads over the cell, so this value depends on the cell's size. In r²SCAN+rVV10 it moves by +0.16 eV from Γ to the zone's boundary."]}}, "energy_released_as_the_free_neutral_atom_joins_the_sheet_eV": {"HSE06": 2.05, "r²SCAN+rVV10": 2.55, "rev-vdW-DF2": 2.83}, "charge_with_the_Fermi_level_at_mid_gap": {"HSE06": "+2", "screened hybrid": "+2", "r²SCAN+rVV10": "+2 or +1", "rev-vdW-DF2": "+1"}, "charges_stable_within_the_gap": {"HSE06": [2, 1, 0], "screened hybrid": [2, 1, 0]}, "charge_transition_levels": [{"transition": "(+2/+1)", "caution": "Some of these results are doubtful; see the notes after them.", "from_the_vacuum_eV": {"HSE06": -5.46, "screened hybrid": -5.48, "r²SCAN+rVV10": -5.59, "rev-vdW-DF2": -5.73, "r²SCAN+rVV10 with spin–orbit coupling": -5.58}, "above_the_valence_band_eV": {"HSE06": 0.72, "screened hybrid": 1.01, "r²SCAN+rVV10": 0.4, "rev-vdW-DF2": 0.03, "r²SCAN+rVV10 with spin–orbit coupling": 0.25}, "below_the_conduction_band_eV": {"HSE06": 0.48, "screened hybrid": 0.81, "r²SCAN+rVV10": 0.44, "rev-vdW-DF2": 0.43, "r²SCAN+rVV10 with spin–orbit coupling": 0.44}, "notes_on_the_results": {"caution": ["A carrier spreads over the cell, so this is a shallow, band-like level whose depth is mostly set by the cell's size, above all in the screened hybrid. In r²SCAN+rVV10 it moves by +0.04 eV from Γ to the zone's boundary."]}}, {"transition": "(+1/0)", "caution": "Some of these results are doubtful; see the notes after them.", "from_the_vacuum_eV": {"HSE06": -5.21, "screened hybrid": -5.23, "r²SCAN+rVV10": -5.34, "rev-vdW-DF2": -5.49, "r²SCAN+rVV10 with spin–orbit coupling": -5.34}, "above_the_valence_band_eV": {"HSE06": 0.97, "screened hybrid": 1.26, "r²SCAN+rVV10": 0.65, "rev-vdW-DF2": 0.28, "r²SCAN+rVV10 with spin–orbit coupling": 0.5}, "below_the_conduction_band_eV": {"HSE06": 0.24, "screened hybrid": 0.56, "r²SCAN+rVV10": 0.2, "rev-vdW-DF2": 0.18, "r²SCAN+rVV10 with spin–orbit coupling": 0.19}, "notes_on_the_results": {"caution": ["A carrier spreads over the cell, so this is a shallow, band-like level whose depth is mostly set by the cell's size, above all in the screened hybrid. In r²SCAN+rVV10 it moves by +0.06 eV from Γ to the zone's boundary."]}}], "agreement_of_the_methods": "HSE06, r²SCAN+rVV10 and rev-vdW-DF2 agree on the sign of the formation energy from the elements, and span 0.64 eV, or 58% of the largest. HSE06, screened hybrid, r²SCAN+rVV10 and rev-vdW-DF2 disagree on its charge at mid-gap, though a level lies close to there. From the vacuum, the 4 functionals' (+2/+1) levels span 0.27 eV, or 22% of HSE06's gap. From the vacuum, the 4 functionals' (+1/0) levels span 0.28 eV, or 23% of HSE06's gap.", "states": [{"charge": 2, "method": "HSE06", "net_spin_μB": 0, "structure": "One Sn lies 1.69 Å beyond the sheet's outer plane of atoms, in line with a site of Zr along the normal, with 3 Se at 2.74 Å and 1 Zr at 3.51 Å. The sheet bends by 0.2 Å across the cell.", "Bader_charges_e": ["Sn +1.08"], "one_electron_levels_in_the_gap_eV": {"HSE06": [], "r²SCAN+rVV10 with spin–orbit coupling": []}, "charge_correction_eV": 1.88, "nearest_atoms": ["Sn 0.00 0.00 3.13", "Se 1.87 -1.08 1.43", "Se 0.01 2.15 1.42", "Se -1.86 -1.08 1.42", "Zr 0.01 -0.01 -0.38"], "next_states_found": [{"higher_by_eV": {"HSE06": 0.13}, "net_spin_μB": 0, "structure": "One Sn lies 1.66 Å beyond the sheet's outer plane of atoms, in line with a site of Se on the sheet's far side along the normal, with 3 Se at 2.73 Å."}]}, {"charge": 1, "method": "HSE06", "net_spin_μB": 1, "structure": "One Sn lies 1.67 Å beyond the sheet's outer plane of atoms, in line with a site of Zr along the normal, with 3 Se at 2.72 (×2) and 2.74 Å and 1 Zr at 3.46 Å.", "largest_moments_μB": ["Zr 0.05", "Zr 0.05", "Zr 0.05", "Zr 0.05", "Zr 0.05", "Zr 0.05"], "Bader_charges_e": ["Sn +1.04"], "electrons_spread_over_the_cell": 1, "one_electron_levels_in_the_gap_eV": {"HSE06": [], "r²SCAN+rVV10 with spin–orbit coupling": []}, "charge_correction_eV": 0.54, "nearest_atoms": ["Sn 0.00 0.00 3.12", "Se -1.87 -1.07 1.45", "Se 1.87 -1.07 1.45", "Se 0.00 2.17 1.45", "Zr 0.00 0.01 -0.34"], "next_states_found": [{"higher_by_eV": {"HSE06": 0.15}, "net_spin_μB": 1, "structure": "One Sn lies 1.62 Å beyond the sheet's outer plane of atoms, in line with a site of Se on the sheet's far side along the normal, with 3 Se at 2.71 Å."}]}, {"charge": 0, "method": "HSE06", "net_spin_μB": 2, "structure": "One Sn lies 1.63 Å beyond the sheet's outer plane of atoms, in line with a site of Zr along the normal, with 3 Se at 2.72 Å and 1 Zr at 3.40 Å.", "largest_moments_μB": ["Zr 0.12", "Zr 0.09", "Zr 0.09", "Zr 0.07", "Zr 0.07", "Zr 0.07", "Zr 0.06"], "Bader_charges_e": ["Sn +0.99"], "electrons_spread_over_the_cell": 1, "one_electron_levels_in_the_gap_eV": {"HSE06": ["1.01: up, filled, 62% on Zr, 37% on Se"], "r²SCAN+rVV10 with spin–orbit coupling": []}, "nearest_atoms": ["Sn 0.00 0.00 3.09", "Se 1.88 -1.09 1.47", "Se 0.00 2.18 1.46", "Se -1.89 -1.09 1.46", "Zr -0.01 0.01 -0.31"], "next_states_found": [{"higher_by_eV": {"HSE06": 0.01}, "net_spin_μB": 0, "structure": "One Sn lies 1.59 Å beyond the sheet's outer plane of atoms, in line with a site of Zr along the normal, with 3 Se at 2.75 Å and 1 Zr at 3.16 Å."}]}], "lowest_neutral_shapes_of_the_search": [{"method": "r²SCAN+rVV10, roughly, in the small cell", "above_the_lowest_eV": 0.0, "net_spin_μB": 0, "structure": "One Sn lies 1.57 Å beyond the sheet's outer plane of atoms, in line with a site of Zr along the normal, with 3 Se at 2.74 and 2.79 (×2) Å and 1 Zr at 3.04 Å."}, {"method": "r²SCAN+rVV10, roughly, in the small cell", "above_the_lowest_eV": 0.05, "net_spin_μB": 2, "structure": "One Sn lies 1.64 Å beyond the sheet's outer plane of atoms, in line with a site of Zr along the normal, with 3 Se at 2.71 and 2.75 (×2) Å and 1 Zr at 3.29 Å."}, {"method": "r²SCAN+rVV10, roughly, in the small cell", "above_the_lowest_eV": 0.26, "net_spin_μB": 0, "structure": "One Sn lies 1.58 Å beyond the sheet's outer plane of atoms, in line with a site of Se on the sheet's far side along the normal, with 3 Se at 2.70 Å."}], "run_times": ["r²SCAN+rVV10 single point in our DFT code (36 atoms): 15 s on 4 vCPUs (AMD EPYC).", "r²SCAN+rVV10 rough relaxations of the search, up to eight in turn, in our DFT code, 19 runs (37 atoms): 77 to 1,218 s each on 4 vCPUs (AMD EPYC 9755).", "relaxations with a learned potential, and not DFT (37 atoms): 8 s on one shared H100.", "r²SCAN+rVV10 single point in our DFT code, 5 runs (108 to 109 atoms): 42 to 271 s each on 16 vCPUs (AMD EPYC, AMD EPYC 9755).", "r²SCAN+rVV10 relaxation in our DFT code, 16 runs (109 atoms): 175 to 780 s each on 16 vCPUs (AMD EPYC 9755, Intel Xeon Platinum 8488C).", "HSE06 single point in our DFT code (108 atoms): 16 s on one H200.", "HSE06 relaxation in our DFT code, 7 runs (109 atoms): 15 to 37 s each on one H100.", "HSE06 search for a lower electronic state in our DFT code, 4 runs (109 atoms): 54 to 69 s each on one H100.", "r²SCAN+rVV10 search for a lower electronic state in our DFT code, 4 runs (109 atoms): 485 to 5,396 s each on 16 vCPUs (AMD EPYC 9755).", "screened hybrid single point in our DFT code (108 atoms): 32 s on one H200.", "screened hybrid single point with a search for a lower electronic state in our DFT code, 3 runs (109 atoms): 57 to 153 s each on one H100.", "rev-vdW-DF2 single point in our DFT code (108 atoms): 57 s on 16 vCPUs (AMD EPYC).", "rev-vdW-DF2 relaxation with a search for a lower electronic state in our DFT code, 3 runs (109 atoms): 149 to 650 s each on 16 vCPUs (AMD EPYC 9755).", "r²SCAN+rVV10 spin–orbit single point in our DFT code (108 atoms): 15 s on one H200.", "r²SCAN+rVV10 spin–orbit single point with a search for a lower electronic state in our DFT code, 3 runs (109 atoms): 23 to 52 s each on one H100."]}